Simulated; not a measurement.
{"formula": "K3SmGa3B12S12I", "space_group": "P6_322", "property": "relaxed structure and ground state", "method": {"name": "PBE+D3", "program": "our DFT code", "in_general": "The crystal is relaxed with density functional theory in our DFT code, a plane-wave PAW code, using PBE+D3, with spin. That is PBE, a GGA functional, with the D3(BJ) correction for dispersion forces. DFT starts from a learned potential's guess (PET-MAD or PET-OMat) where that lies near the starting structure, and from the starting structure too where the guess goes far. A few collinear magnetic orders are tried wherever a moment survives, and the relaxation keeps the starting symmetry unless such an order lowers it. All this is at 0 K, for perfectly ordered crystals, without zero-point energy, spin–orbit coupling or a Hubbard U.", "caveats": ["Sm's empty 4f level may really lie below the conduction band, and narrow the gap.", "Holding 4f in the core can leave false steps in formation energy against La and Lu, which keep it in the valence. We haven't measured them in PBE+D3. A frozen 4f shell overstates the lanthanides' contraction. In our r²SCAN tests against measured cells, insulators' volumes were typically 2% too large with Pr or Nd and 1 to 2% too small with Dy to Tm, against 0.5% too large with Y, La or Lu.", "Spin–orbit coupling, which is left out, may narrow this gap. In our tests on 207 iodides, pooled over methods from PBE and r²SCAN to hybrids and G₀W₀, it took 0.2 eV off the gap in the median, and up to 0.5.", "Our PAW files hold the 4f electrons of Sm in the core, as those of a trivalent ion, so its 4f moments and levels are left out unless a method treats that shell by name."]}, "notes": ["Sm is calculated as trivalent, with its 4f electrons held in the core, so their moment and levels are left out. Its PAW file is pslibrary's, regenerated by Quantum ESPRESSO 7.5's atomic code with an added f projector that was set by agreement with VASP."], "structure": {"cell": {"a": 12.794, "c": 9.262}, "sites": [["K", "6g", 0.7836, 0, 0], ["Sm", "2c", "1/3", "2/3", 0.25], ["Ga", "6g", 0.4588, 0, 0], ["B", "12i", 0.2035, 0.5354, 0.7841], ["B", "12i", 0.2523, 0.588, 0.6059], ["S", "12i", 0.0655, 0.3892, 0.8192], ["S", "12i", 0.1585, 0.5042, 0.4458], ["I", "2b", 0, 0, 0.25]], "relaxed_in": "PBE+D3", "starting_structure": "a measured one from the Crystallography Open Database", "before_relaxation": {"space_group": "P6_322", "cell": {"a": 12.921, "c": 9.318}, "sites": [["K", "6g", 0.7851, 0, 0], ["Sm", "2c", "1/3", "2/3", 0.25], ["Ga", "6g", 0.4618, 0, 0], ["B", "12i", 0.2034, 0.5358, 0.7832], ["B", "12i", 0.2504, 0.5879, 0.6062], ["S", "12i", 0.0645, 0.393, 0.8205], ["S", "12i", 0.1592, 0.5067, 0.4459], ["I", "2b", 0, 0, 0.25]]}}, "values": {"volume_Å3_per_atom": 20.51, "density_g_per_cm3": 2.83, "formation_energy_eV_per_atom": -0.835, "band_gap_eV": 2.5, "least_direct_gap_eV": 2.5, "magnetic_order_without_4f_moments": "none"}, "measured": ["Measured at an unlisted temperature: a = 12.921 Å and c = 9.318 Å (Guo et al., Chemical Communications, 2009; COD 7104623). The relaxed volume is 2.5% smaller. In the measured cell, the relaxed fractional coordinates put every atom within 0.06 Å of its measured place."], "notes_on_the_results": {"notes": ["Relaxed K₃SmGa₃B₁₂S₁₂I: space group P6_322, 64 atoms in the primitive cell, 20.51 Å³ per atom, 2.83 g/cm³", "Neighbours: K has 6 S (2 at 3.23, 2 at 3.53 and 2 at 3.96 Å) and 2 I at 3.61 Å. Sm has 6 S at 2.82 Å [SmS₆ octahedron, angles 83 to 101°]. Ga has 4 S (2 at 2.25 and 2 at 2.35 Å) [GaS₄ tetrahedron, angles 102 to 117°]. B1 and B2 have 5 B at 1.76 to 1.81 Å and 1 S at 1.85 to 1.87 Å. S1 has 1 B at 1.85 Å, 1 Ga at 2.25 Å (B–S–Ga 95°) and 2 K at 3.53 and 3.96 Å. S2 has 1 B at 1.87 Å, 1 Ga at 2.35 Å (B–S–Ga 95°), 1 Sm at 2.82 Å and 1 K at 3.23 Å. I has 6 K at 3.61 Å. The shortest K–B distance is 4.32 Å.", "Formation energy: −0.835 eV per atom, from bcc K (space group Im-3m), rhombohedral Sm (space group R-3m), α-Ga (space group Cmce), α-rhombohedral B (space group R-3m), orthorhombic S₈ (space group Fddd) and solid I₂ (space group Cmce).", "Holding 4f in the core can leave false steps in formation energy against La and Lu, which keep it in the valence. We haven't measured them in PBE+D3. A frozen 4f shell overstates the lanthanides' contraction. In our r²SCAN tests against measured cells, insulators' volumes were typically 2% too large with Pr or Nd and 1 to 2% too small with Dy to Tm, against 0.5% too large with Y, La or Lu. Sm's empty 4f level may really lie below the conduction band, and narrow the gap.", "Magnetism: no moments survive from a start with parallel spins. Sm's 4f moment is left out, since its 4f electrons are held in the core.", "Band gap (PBE+D3): 2.50 eV, direct, at Γ. Spin–orbit coupling, which is left out, may narrow this gap. In our tests on 207 iodides, pooled over methods from PBE and r²SCAN to hybrids and G₀W₀, it took 0.2 eV off the gap in the median, and up to 0.5."]}, "run_times": {"this_calculation": ["The learned potential PET-OMat, first guess at the structure, which DFT may not use (64 atoms): 14 s on 4 vCPUs (Intel Xeon).", "Our DFT code, PBE+D3 single point, 2 runs (64 atoms): 29 s (36 k-points) and 45 s (12 k-points, spin-polarised) on 16 vCPUs (AMD EPYC).", "Our DFT code, PBE+D3 relaxation (64 atoms, 12 k-points, 6 steps): 2.0 min on 16 vCPUs (Intel Xeon).", "Our DFT code, PBE+D3 single point with band energies, 2 runs (64 atoms, 12 k-points): 36 s (bands at 9 k-points) and 77 s (bands at 28 k-points) on 16 vCPUs (AMD EPYC).", "s-dftd3, D3 dispersion energies at several volumes (64 atoms): 2 s on 4 vCPUs (Intel Xeon).", "Together these used 83 vCPU-minutes."]}}